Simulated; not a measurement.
{"formula": "Be3Mn4Si3O12S", "space_group": "P-43n", "property": "the elastic constants, and the bulk, shear and Young's moduli", "method": {"name": "small strains, starting from the crystal as relaxed in revTPSS", "program": "VASP 6.6.1", "run_in": "revTPSS", "as_run": ["VASP strained the relaxed crystal, in revTPSS."], "in_general": "The cell is strained slightly along each independent direction, its atoms are relaxed, and the elastic constants are read from the stresses, in the ground state's own method and magnetic order. The moduli are Hill's means for a dense polycrystal at 0 K. They say how a perfect crystal gives at first, and nothing of when it yields or breaks. Our DFT code, VASP or ABINIT gives the forces and stresses, and our own scripts fit the constants to them. Outside our DFT code they also relax the atoms, and they correct VASP's stress for its cutoff."}, "notes": ["VASP strained the relaxed crystal, in revTPSS."], "values": {"bulk_modulus_in_GPa": 114, "shear_modulus_in_GPa": 41, "Young's_modulus_in_GPa": 111}, "structure": {"cell": {"a": 8.286}, "sites": [["Be", "6c", 0.25, 0.5, 0], ["Mn", "8e", 0.1677, 0.1677, 0.1677], ["Si", "6d", 0.25, 0, 0.5], ["O", "24i", 0.0864, 0.3596, 0.6403], ["S", "2a", 0, 0, 0]], "relaxed_in": "revTPSS", "starting_structure": "a calculated one from the Materials Project"}, "notes_on_the_results": {"notes": ["Elastic constants in GPa (atoms relaxed under strains of about 1%, averaged over magnetic domains): C₁₁ = 157, C₁₂ = 92.9, C₄₄ = 49.3.", "A polycrystal, by Hill's mean: bulk modulus 114 GPa, shear modulus 41.4 GPa, Young's modulus 111 GPa, Poisson's ratio 0.34."]}, "run_times": {"this_calculation": ["The learned potential PET-OMat, finite-difference Hessian to precondition DFT's relaxation, 5 runs (46 atoms): 14 to 20 s each on 4 vCPUs (Intel Xeon), summing to 83 s.", "VASP, revTPSS relaxation in a fixed cell for the elastic constants, 5 runs (46 atoms, 36 k-points, spin-polarised): from 18 min (2 steps) to 45 min (5 steps) on 32 vCPUs (AMD EPYC), summing to 3.2 h.", "Together these used 103 vCPU-hours."]}}